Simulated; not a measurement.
{"property": "how strain changes a point defect's energies", "host": "bcc Mo", "formula": "Mo", "defect": "Al on a site of Mo", "symbol": "Al_Mo", "method": "Plane-wave PAW DFT, in a supercell of 128 sites with 6×6×6 k-points, Methfessel–Paxton smearing of 0.2 eV and the defect's own symmetry, at 0 K and without vibrations, dispersion or spin–orbit coupling. It started on that site and was rattled and relaxed, and no other site was searched. PBEsol relaxed the atoms to 0.005 eV/Å without strain, and to 0.01 at each strain of the series. r²SCAN and RPBE each moved the atoms again, without strain. Each method has its own lattice and elastic constants, and its cutoff's middle is 390 eV in PBEsol, 450 eV in r²SCAN and 390 eV in RPBE. Each relaxed cell was searched for lower electronic states of that symmetry. A strained one starts from the unstrained structure and magnetic order, so another form may come lower under strain. Dipoles come from the stress less the perfect supercell's, averaged over the defect's own symmetry.", "known_error": "On about 4×4×4 k-points the main method (PBEsol, or RPBE in Fe, Co and Ni) missed 63 measured volumes of solutes and vacancies in elemental metals by just over 25% of their mean size on average, with every clear sign right, which narrowly fails a mark that was set beforehand. It was worst in iron and for both vacancies that were checked, whose contractions came out about twice the measured ones. No compound was checked. The series' departures from straight lines depend on the k-mesh, and are unsure.", "definitions": "Strain and stress are positive in tension. The conventional cell's a lies along x and its b in the plane of x and y, and tensors are listed as xx, yy, zz, yz, xz and xy. The elastic dipole is minus the formation energy's slope in the strain, with the atoms' chemical potentials fixed. The relaxation volume is that energy's slope in the pressure, where 1 Å³ is 6.24 meV/GPa. It's the crystal's change of volume at a fixed number of sites. An atom's listed neighbours are only its nearest, and may leave out bonds that are over about a tenth longer. Under biaxial strain the crystal is a film on the named plane with a free face, and under uniaxial stress a bar along the named direction with free sides, both by linear elasticity.", "notes": [], "host_crystal": {"space_group": "Im-3m", "a_b_c_Å": {"PBEsol": [3.13, 3.13, 3.13], "r²SCAN": [3.151, 3.151, 3.151], "RPBE": [3.175, 3.175, 3.175]}, "volume_per_atom_Å3": {"PBEsol": 15.33, "r²SCAN": 15.64, "RPBE": 16.0}, "bulk_modulus_GPa": {"PBEsol": 280, "r²SCAN": 272, "RPBE": 249}, "elastic_constants_in_PBEsol_GPa": {"C11": 498, "C12": 171, "C44": 106}}, "structure_in_PBEsol": {"point_group_within_0.04_Å": "m-3m", "in_words": "One Al has 8 Mo at 2.74 Å, and lies on a site of Mo, which in the perfect crystal has 8 neighbours at a mean 2.71 Å.", "nearest_atoms_Å": ["Al 0.00 0.00 0.00", "Mo 1.58 1.58 -1.58", "Mo -1.58 -1.58 1.58", "Mo -1.58 -1.58 -1.58", "Mo -1.58 1.58 -1.58", "Mo 1.58 1.58 1.58", "Mo 1.58 -1.58 -1.58", "Mo 1.58 -1.58 1.58", "Mo -1.58 1.58 1.58"]}, "Bader_charges_and_volumes_in_PBEsol": "Al +1.03 e and 9.3 Å³", "elastic_dipole_eV": {"PBEsol": [-2.2, -2.2, -2.2, 0.0, 0.0, 0.0], "r²SCAN": [-2.4, -2.4, -2.4, 0.0, 0.0, 0.0], "RPBE": [-1.9, -1.9, -1.9, 0.0, 0.0, 0.0]}, "relaxation_volume_Å3": {"PBEsol": -1.3, "r²SCAN": -1.4, "RPBE": -1.2}, "slopes_of_the_formation_energy": {"meV_per_%_of_biaxial_strain": {"(1 1 0)": {"PBEsol": 24, "r²SCAN": 27, "RPBE": 21}}, "meV_per_%_of_strain_under_uniaxial_stress": {"[1 0 0]": {"PBEsol": 11, "r²SCAN": 12, "RPBE": 10}}}, "agreement_of_the_methods": "Each of the defect's volumes and slopes has 3 methods. Of the 3 that aren't close to zero, they agree on every sign, and their range is a median 21% of the largest size.", "series_in_PBEsol": {"hydrostatic_pressure": {"volume_change_%": [-1.5, 0.0, 1.5], "pressure_GPa": [4.34, 0.0, -4.06], "defect": {"change_in_formation_energy_meV": [-37, 0, 30], "mean_distance_from_Al_to_its_8_nearest_Mo_Å": [2.724, 2.74, 2.756]}}, "biaxial_strain_on_(1 1 0)": {"strain_%": [-2.0, -1.0, 0.0, 1.0, 2.0], "stress_GPa": [-10.17, -4.84, 0.0, 4.36, 8.28], "volume_change_per_unit_strain": 1.09, "defect": {"change_in_formation_energy_meV": [-61, -26, 0, 22, 38], "mean_distance_from_Al_to_its_8_nearest_Mo_Å": [2.717, 2.729, 2.74, 2.752, 2.763]}}, "uniaxial_stress_along_[1 0 0]": {"strain_%": [-1.0, 0.0, 1.0], "stress_GPa": [-4.2, 0.0, 4.0], "volume_change_per_unit_strain": 0.49, "defect": {"change_in_formation_energy_meV": [-15, 0, 7], "mean_distance_from_Al_to_its_8_nearest_Mo_Å": [2.735, 2.74, 2.745]}}}, "run_times": ["PBEsol relaxation, in the DFT code (128 atoms): 44 s on 32 vCPUs (AMD EPYC).", "PBEsol relaxation and search for lower states of the perfect supercell, in the DFT code (128 atoms): 113 s on 32 vCPUs (AMD EPYC).", "PBEsol relaxation and search for lower states, in the DFT code (128 atoms): 560 s on 32 vCPUs (AMD EPYC).", "PBEsol relaxations and searches for lower states under strain of the perfect supercell, in the DFT code, 3 runs (128 atoms): 189 to 1,262 s each on 32 vCPUs (AMD EPYC).", "PBEsol relaxations and searches for lower states under strain, in the DFT code, 3 runs (128 atoms): 754 to 2,003 s each on 32 vCPUs (AMD EPYC).", "r²SCAN relaxation and search for lower states of the perfect supercell, in the DFT code (128 atoms): 97 s on 32 vCPUs (AMD EPYC).", "r²SCAN relaxation and search for lower states, in the DFT code (128 atoms): 364 s on 32 vCPUs (AMD EPYC).", "RPBE relaxation and search for lower states of the perfect supercell, in the DFT code (128 atoms): 63 s on 32 vCPUs (AMD EPYC).", "RPBE relaxation and search for lower states, in the DFT code (128 atoms): 234 s on 32 vCPUs (AMD EPYC)."]}